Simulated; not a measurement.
{"formula": "C12H12Br2CuN2", "space_group": "C2/c", "property": "Bader charges", "method": {"name": "r²SCAN+rVV10, with Bader's analysis of the density", "program": "our DFT code", "known_error": "In our tests on over 100 crystals, our DFT code's and VASP's mean charges of an element differed by 0.01 e in the median, and by about 0.3 e at most, in perchlorates, where our DFT code's match a calculation with all the electrons."}, "notes": ["Sites are numbered by element in the order of the structure's list, and are given only where an element's atoms differ by 0.05 e or more.", "A Bader charge is not an oxidation state: in a salt it's usually smaller, and in an alloy it also counts how the atoms share the space.", "Our own script averages the atoms' charges, and gives any maximum of the density on a bond between two like atoms of a non-metal or metalloid to those atoms.", "The remaining notes are on the crystal's structure and ground state.", "r²SCAN binds monovalent Cu in halides too weakly against divalent Cu and the metal, by 0.3 to 0.5 eV for each Cu atom in our tests against measurement. So it makes the real CuCl, CuBr and CuI unstable, and halides with less Cu too stable.", "Without a U, the gap in r²SCAN+rVV10 of a compound with moments on an open d shell can be several times too narrow.", "r²SCAN+rVV10 can choose the wrong magnetic order, or give one to a crystal that really has none."], "caution": "The crystal's structure or ground state is in some doubt; see the notes after the results.", "structure": {"cell": {"a": 18.118, "b": 9.776, "c": 7.187, "beta": 108.14}, "sites": [["N", "8f", 0.067, 0.2334, 0.3867], ["H", "8f", 0.0578, 0.4234, 0.8363], ["H", "8f", 0.1554, 0.1215, 0.5704], ["H", "8f", 0.1793, 0.3184, 0.0118], ["H", "8f", 0.2387, 0.3258, 0.7021], ["H", "8f", 0.2107, 0.3899, 0.2492], ["H", "8f", 0.263, 0.426, 0.0859], ["Cu", "4e", 0, 0.0751, 0.25], ["C", "8f", 0.0386, 0.3584, 0.3234], ["C", "8f", 0.0809, 0.477, 0.3912], ["C", "8f", 0.1366, 0.2243, 0.5223], ["C", "8f", 0.1548, 0.4679, 0.5267], ["C", "8f", 0.1819, 0.338, 0.5948], ["C", "8f", 0.2045, 0.4092, 0.0952], ["Br", "8f", 0.0832, 0.1014, 0.9448]], "relaxed_in": "r²SCAN+rVV10", "starting_structure": "a measured one from the Crystallography Open Database"}, "values": {"mean_charges_e": {"N": -1.3, "H": 0.07, "Cu": 0.97, "C": 0.16, "Br": -0.58}, "charges_of_unlike_sites_e": {"H1": 0.09, "H2": 0.12, "H3": 0.06, "H4": 0.08, "H5": 0.04, "H6": 0.06, "C1": 0.52, "C2": -0.02, "C3": 0.54, "C4": 0.0, "C5": -0.03, "C6": -0.05}, "mean_basin_volumes_Å3": {"N": 12.9, "H": 6.1, "Cu": 11.5, "C": 9.9, "Br": 36.7}}, "ground_state": {"method": "r²SCAN+rVV10", "program": "our DFT code", "energy_above_hull_meV_per_atom": 189, "magnetic_order": "ferromagnetic", "kind_of_order_is_decided_in_this_method": false}, "notes_on_the_results": {"notes": ["The remaining notes are on the crystal's structure and ground state.", "Its volume ends 6% smaller than in the measured structure from which it began. The calculation leaves out thermal and zero-point expansion.", "The magnetic order is undecided, since the lowest states are too close to rank with confidence.", "The gap depends on the order: in r²SCAN+rVV10 and on the same k-points, another state, with opposed spins and no net moment, has a gap that is 0.06 eV wider."]}, "run_times": {"this_property": ["Our DFT code, r²SCAN+rVV10 single point with Bader charges (58 atoms, 72 k-points, spin-polarised): 91 s on 16 vCPUs (Intel Xeon)."]}}